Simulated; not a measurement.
{"formula": "NaGa(TeO3)2", "space_group": "Pbca", "property": "effective masses", "method": {"name": "r²SCAN without spin–orbit coupling or phonons, as the bare bands' conductivity masses, averaged over each edge's carriers at 300 K", "program": "The DFT code and BoltzTraP2 26.3.1", "known_error": "We have no test on bands as narrow as its holes', whose masses depend strongly on the functional, and whose real carriers often hop as small polarons, while in our tests the electrons' masses of 12 semiconductors were 8% off HSE06's."}, "notes": ["A carrier's mass is the harmonic mean over directions.", "The distance to the next band is the least at one k-point, among the states within 0.1 eV of the edge.", "Spin–orbit coupling on its heavy atoms can change the masses markedly.", "The remaining notes are on the crystal's structure and ground state.", "The gap in r²SCAN is typically 20 to 30% too narrow, by our tests."], "structure": {"cell": {"a": 7.846, "b": 13.359, "c": 10.347}, "sites": [["Na", "8c", 0.1752, 0.1424, 0.2446], ["Ga", "8c", 0.193, 0.0195, 0.5027], ["Te", "8c", 0.0478, 0.0743, 0.7894], ["Te", "8c", 0.0794, 0.734, 0.9913], ["O", "8c", 0.0003, 0.0084, 0.6282], ["O", "8c", 0.0739, 0.7355, 0.812], ["O", "8c", 0.1286, 0.1629, 0.4752], ["O", "8c", 0.1325, 0.5409, 0.3765], ["O", "8c", 0.1805, 0.5463, 0.6601], ["O", "8c", 0.2346, 0.6274, 0.021]], "relaxed_in": "r²SCAN", "starting_structure": "a calculated one from the Materials Project"}, "values": {"electron_mass_mₑ": 0.64, "electron_masses_by_direction_mₑ": {"along c": 0.57, "along b": 0.59, "along a": 0.8}, "electron_density_of_states_mass_mₑ": 0.62, "effective_density_of_conduction_states_at_300_K_per_cm3": 1.2e+19, "conduction_bottom_at": "Γ", "distance_to_the_next_conduction_band_eV": 0.07, "hole_mass_mₑ": 3.9, "hole_masses_by_direction_mₑ": {"along b": 3.1, "along a": 4.3, "along c": 4.7}, "hole_density_of_states_mass_mₑ": 5.4, "effective_density_of_valence_states_at_300_K_per_cm3": 3.2e+20, "valence_top_at": "Γ", "distance_to_the_next_valence_band_eV": 0.0}, "ground_state": {"method": "r²SCAN", "program": "dft", "energy_above_hull_meV_per_atom": 0, "magnetic_order": "none"}, "run_times": {"this_property": ["r²SCAN single point with band energies, 7 runs (80 atoms, 12 k-points): from 19 s (bands at 1 k-point) to 11 min (bands at 320 k-points) on 16 vCPUs (Intel Xeon), summing to 29 min.", "BoltzTraP2, band interpolation and Boltzmann transport (80 atoms, 16 bands, 370 irreducible k-points): 7 s on 4 vCPUs (AMD EPYC).", "Together these used 7.7 vCPU-hours."]}}